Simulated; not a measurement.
{"formula": "K3Ce2TiS6", "space_group": "C2/m", "property": "orbital make-up of the electronic states", "method": {"name": "r²SCAN+rVV10, with Löwdin's projections of the states", "program": "our DFT code", "known_error": "In our tests on 61 crystals, our DFT code and VASP agreed within 0.05 eV on a centre and 1 point on a share nine times in ten, but another choice of orbitals often changes a share by 10 to 60% of itself, and typically moves a centre by 0.1 eV, or by 0.3 for an early metal's d and 0.7 for a metal's p."}, "notes": ["Our DFT code projects the states on free atoms' orbitals, made orthogonal by Löwdin's method, and our own script averages over energy, so counts and shares are approximate.", "A shell's centre is the mean energy of the middle 80% of its filled states, over all its element's atoms, and its marks are the means around their 10% and 90% points. Its count includes its share of the bonds, so a formally empty shell has one too.", "Energies are from the valence-band top, and states are counted down to −12 eV, or −17 for K 3p, Ce 5d, Ti 3d and S 3p. A shell may have gaps between its marks, so its centre is a mean and needn't be a level. Weight in a distant band can pull a mark far out, and the centre too.", "The shares of the highest filled and the lowest empty state are means over any states that are degenerate with them. Those within 0.3 eV can differ, since a flatter band nearby can outweigh that state.", "The rest of the states lies in shells that aren't named, such as most elements' outer s, or in no orbital, as between the atoms. Most metals' empty p shells aren't projected on, so their neighbours' counts and shares take in part of that weight.", "The d shell of Ce is wide enough to take in part of the neighbours' states, so its weight in the filled states can be too high.", "These states are calculated without spin–orbit coupling, which would split Ce 4f.", "The remaining notes are on the crystal's structure and ground state.", "r²SCAN leaves the 4f electron of trivalent Ce at the Fermi level, which can make an insulator a metal. A partly filled 4f shell has several states in r²SCAN, and a calculation can end in one that is up to 0.1 eV per atom above the lowest.", "Beside the open 4f shell of trivalent Ce, Eu or Yb, the gap in r²SCAN+rVV10 usually opens at the 4f levels, and was 4 to 8 times too narrow in our tests on five oxides.", "r²SCAN+rVV10 can choose the wrong magnetic order, or give one to a crystal that really has none."], "values": {"filled_shells": {"K 3p": {"electrons_per_atom": 6.0, "centre_eV": -14.7, "lower_mark_eV": -14.9, "upper_mark_eV": -14.4}, "Ce 5d": {"electrons_per_atom": 1.8, "centre_eV": null, "lower_mark_eV": null, "upper_mark_eV": -2.8}, "Ce 4f": {"electrons_per_atom": 1.2, "centre_eV": -0.33, "lower_mark_eV": -2.6, "upper_mark_eV": 0.0}, "Ti 3d": {"electrons_per_atom": 2.5, "centre_eV": -2.69, "lower_mark_eV": null, "upper_mark_eV": -0.4}, "S 3p": {"electrons_per_atom": 4.9, "centre_eV": -3.3, "lower_mark_eV": -4.4, "upper_mark_eV": -2.3}}, "shares_within_0.3_eV_of_the_valence_band_top_percent": {"Ce 4f": 97, "Ti 3d": 1, "Ce 5d": 1, "the rest": 1}, "shares_within_0.3_eV_of_the_conduction_band_bottom_percent": {"Ti 3d": 73, "S 3p": 8, "Ce 4f": 8, "Ce 5d": 5, "the rest": 5}, "shares_of_the_highest_filled_state_percent": {"Ce 4f": 99}, "shares_of_the_lowest_empty_state_percent": {"Ti 3d": 64, "Ce 5d": 13, "S 3p": 7, "Ce 4f": 7, "the rest": 9}}, "structure": {"cell": {"a": 7.019, "b": 12.12, "c": 7.615, "beta": 107.67}, "sites": [["K", "2a", 0, 0, 0], ["K", "4g", 0, 0.3303, 0], ["Ce", "4h", 0, 0.1685, 0.5], ["Ti", "2d", 0, 0.5, 0.5], ["S", "4i", 0.2659, 0, 0.698], ["S", "8j", 0.2235, 0.3461, 0.7041]], "relaxed_in": "r²SCAN+rVV10", "starting_structure": "a calculated one from the Alexandria database"}, "ground_state": {"method": "r²SCAN+rVV10", "program": "our DFT code", "energy_above_hull_meV_per_atom": 56, "magnetic_order": "antiferromagnetic"}, "notes_on_the_results": {"notes": ["Part of Ce 5d lies far down, among the s bands, which pull its lower mark down to −12.9 eV, and can pull its centre too, which comes out at −4.75 eV, so neither is given as a value.", "Part of Ti 3d lies far down, among the s bands, which pull its lower mark down to −5.9 eV, so that isn't given as a value.", "The highest energy at which K 3p holds most of the states is −14.54 eV, and the next band begins 0.85 eV above that."]}, "run_times": {"this_property": ["Our DFT code, r²SCAN+rVV10 single point with density of states (24 atoms, 60 k-points, 320-point k-mesh for the density of states, spin-polarised): 8.2 min on 16 vCPUs (Intel Xeon)."]}}